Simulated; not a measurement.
{"conductor": "CoSi2 (fluorite)", "boundary": "Σ11 (113)[1-10] symmetric tilt boundary", "disorientation_deg": 50.5, "guest": "Zn in place of Si", "series": ["The resistance that guests add to the Σ11 (113)[1-10] symmetric tilt boundary of CoSi2 (fluorite)", "The resistance that Zn adds to conductors' grain boundaries"], "method": "Landauer transmission at zero bias between two semi-infinite perfect crystals, from plane-wave PAW DFT in our DFT code, in r²SCAN, PBEsol and LAK (the meta-GGA of Lebeda, Aschebrock and Kümmel), all on one structure. The junction's potential comes from a slab of 181 atoms, with about 15 Å or more of each crystal, k-points that span 38 Å or more, a Gaussian smearing of 0.1 eV and no search for lower electronic states. Each crystal's potential comes from a bulk run of its own. The plane waves fade out smoothly around 510 eV in r²SCAN, 390 eV in PBEsol and 570 eV in LAK. The conductance per area, G, is averaged over the electrons' energies at 300 K, with the atoms at rest, and is summed over 426 inequivalent k-points in r²SCAN, which the program refined. With G₁ and G₂ the perfect crystals' ballistic conductances, the specific resistance is 1/G − (1/G₁ + 1/G₂)/2, a formula that takes the arriving electrons' directions to be randomised. 1 fΩ m² is 10⁻¹⁵ Ω m². Those sizes and methods are of the cell with 2.13 guests per nm². The clean boundary has the same cutoffs, in its own repeat.", "structure_found_by": "The clean boundary is flat, ordered and at 0 K. 2,272 trials on interatomic potentials, ranked by the learned potential PET-MAD, proposed its forms, at the crystal's own composition. r²SCAN relaxed the best in a periodic bicrystal, whose boundaries are about 12 Å apart, and this is the lowest that ended soundly, or the simplest that ties with it. It was then set between two perfect crystals at r²SCAN's lattice, which were held at the offset of that bicrystal's grains, and r²SCAN relaxed the 18 Å between them again, in a slab with about 7 Å or more of each. At 1.07 guests per nm², a learned potential proposed the guest's sites, r²SCAN relaxed 12 of them, and the lowest sound one was taken. Each denser cell starts from that site in a smaller repeat, with no new search, so it needn't be the lowest form at its coverage, and whether it would form wasn't calculated. Every cell was relaxed as a bicrystal with guests at one of its two boundaries, whose grains could part and slide, and then between perfect crystals as the clean one was. The guests are an ordered array, and not a random one. The dilute guest had no moment over 0.1 μB, so no cell has spin.", "tests": "On 15 ordered grain boundaries in 11 conductors, 25 Å of each crystal in the slab changed the resistance by at most 0.5%. Relaxing a region about 10 Å thicker around each of those boundaries changed its resistance by at most 2%. As a second code, SIESTA with TBtrans repeated 200 of our smaller ordered boundaries in PBEsol, on the same structures and by the same formula. Of those, 95 had a guest, and 183 were drawn at random. It gave no result on 2 more. Our DFT code's whole resistance differed from SIESTA's by a median 1.3%, and by at most 20%. In seven null tests, in which the guest was the host's own atom in a shaken supercell, the resistance came within 1.5% of the clean boundary's, and our margin for a real change is twice that. Without the refined run, what the guests add in the main method moved by a median 0.2% of the clean boundary's resistance, and by at most 3%, in 51 cells of 19 cases. A null test at copper's coherent twin was then 3.6% off, so without that run the margin is 7% at a boundary that reflects under a tenth.", "lab_check": "We found no usable measurement of what a known amount of an impurity adds to a boundary's resistance. On elemental metals' clean boundaries this method missed its lab check, as in earlier studies, since real polycrystals resisted up to several times as much.", "the_dilute_site": {"about": "In r²SCAN, PBEsol and RPBE, on r²SCAN's structures, scaled to each method's lattice, at a fixed length and at 0 K. A negative energy favours the boundary over the guest's lowest such site in the bulk. In 20 tests, twice the area moved such an energy by about 0.04 eV on average (3 to 6% of the mean size), and by 0.2 eV at most. The lab check above isn't of these energies.", "sort": "in place of Si", "distance_from_the_boundary's_plane_A": 1.4, "segregation_energy_eV": {"r²SCAN": -1.03, "PBEsol": -0.97, "RPBE": -0.94}}, "by_coverage": [{"guests_per_nm2": 1.07, "guests'_spacing_along_their_rows_and_between_those_A": [8.4, 11.1], "doubts": ["Some of these results are doubtful; see the notes after them."], "results": {"r²SCAN": {"specific_resistance_fOhm_m2": 1.55, "conductance_per_fOhm_m2": 0.357, "perfect_crystal's_ballistic_conductance_per_fOhm_m2": 0.802, "percent_of_channels_reflected": 55.5, "program's_estimate_of_the_k_sum's_error_in_the_conductance_percent": 0.5}, "PBEsol": {"specific_resistance_fOhm_m2": 1.49, "conductance_per_fOhm_m2": 0.3667, "perfect_crystal's_ballistic_conductance_per_fOhm_m2": 0.811, "percent_of_channels_reflected": 54.8, "program's_estimate_of_the_k_sum's_error_in_the_conductance_percent": 0.5}, "LAK": {"specific_resistance_fOhm_m2": 1.6, "conductance_per_fOhm_m2": 0.3503, "perfect_crystal's_ballistic_conductance_per_fOhm_m2": 0.795, "percent_of_channels_reflected": 55.9, "program's_estimate_of_the_k_sum's_error_in_the_conductance_percent": 0.5}}, "clean_boundary's_specific_resistance_fOhm_m2": {"r²SCAN": 1.99, "PBEsol": 1.87, "LAK": 2.06}, "added_resistance_fOhm_m2": {"r²SCAN": -0.43, "PBEsol": -0.38, "LAK": -0.47}, "added_as_percent_of_the_clean": {"r²SCAN": -22, "PBEsol": -20, "LAK": -23}, "agreement": "All 3 methods with a value have it lower the resistance, by 20% to 23%.", "in_r²SCAN": {"guest's_neighbours_within_1.25_times_its_shortest_bonds_A": {"Co": [2.46, 2.55, 2.6, 2.61], "Si": [2.51, 2.51, 2.54, 2.6, 2.78, 2.99]}, "widening_over_the_clean_boundary_A": 0.02, "grains'_slide_from_the_start_A": 0.01, "largest_change_in_a_distance_under_3.5_A_from_the_start_A": 0.01, "guest's_Bader_charge_e": "left out, as the program doubted its basins"}, "notes_on_the_results": {"doubts": ["In r²SCAN and PBEsol and LAK this cell or the clean one lacks the second, refined self-consistent run, so their difference is less sure."]}}, {"guests_per_nm2": 2.13, "guests'_spacing_along_their_rows_and_between_those_A": [6.5, 7.2], "doubts": ["Some of these results are doubtful; see the notes after them."], "results": {"r²SCAN": {"specific_resistance_fOhm_m2": 1.33, "conductance_per_fOhm_m2": 0.3882, "perfect_crystal's_ballistic_conductance_per_fOhm_m2": 0.802, "percent_of_channels_reflected": 51.6, "program's_estimate_of_the_k_sum's_error_in_the_conductance_percent": 0.5}, "PBEsol": {"specific_resistance_fOhm_m2": 1.3, "conductance_per_fOhm_m2": 0.3951, "perfect_crystal's_ballistic_conductance_per_fOhm_m2": 0.81, "percent_of_channels_reflected": 51.2, "program's_estimate_of_the_k_sum's_error_in_the_conductance_percent": 0.6}, "LAK": {"specific_resistance_fOhm_m2": 1.35, "conductance_per_fOhm_m2": 0.3838, "perfect_crystal's_ballistic_conductance_per_fOhm_m2": 0.796, "percent_of_channels_reflected": 51.8, "program's_estimate_of_the_k_sum's_error_in_the_conductance_percent": 0.5}}, "clean_boundary's_specific_resistance_fOhm_m2": {"r²SCAN": 1.99, "PBEsol": 1.87, "LAK": 2.06}, "added_resistance_fOhm_m2": {"r²SCAN": -0.66, "PBEsol": -0.58, "LAK": -0.71}, "added_as_percent_of_the_clean": {"r²SCAN": -33, "PBEsol": -31, "LAK": -35}, "agreement": "All 3 methods with a value have it lower the resistance, by 31% to 35%.", "in_r²SCAN": {"guest's_neighbours_within_1.25_times_its_shortest_bonds_A": {"Co": [2.47, 2.55, 2.6, 2.61], "Si": [2.51, 2.51, 2.54, 2.6, 2.79, 2.99]}, "widening_over_the_clean_boundary_A": 0.03, "grains'_slide_from_the_start_A": 0.0, "largest_change_in_a_distance_under_3.5_A_from_the_start_A": 0.09, "guest's_Bader_charge_e": "left out, as the program doubted its basins"}, "notes_on_the_results": {"doubts": ["In r²SCAN and PBEsol and LAK this cell or the clean one lacks the second, refined self-consistent run, so their difference is less sure."]}}], "the_boundary": {"about": "In r²SCAN, for the clean boundary in the periodic bicrystal. A bond joins unlike atoms within 2.88 Å. An atom is disturbed if its neighbours lie, as a root mean square, over a tenth of the shortest bond from their places in either grain.", "lattice_constants_A": [5.316, 5.316, 5.316], "energy_J_m2": 1.024, "excess_volume_A3_per_A2": 0.06, "repeat's_area_A2": 46.9, "the_boundary's_plane_is": "no mirror or glide plane", "disturbed_atoms_per_nm2": 44.8, "net_bonds_missing_per_nm2": -2.1, "shortest_distances_A": {"bicrystal": {"Co–Co": 2.54, "Co–Si": 2.19, "Si–Si": 2.24}, "bulk": {"Co–Co": 3.76, "Co–Si": 2.3, "Si–Si": 2.66}}}, "structure_at_2.13_guests_per_nm2": {"guest's_place_among_the_atoms_between_counted_from_0": 29, "repeat_in_the_plane_A": [[7.5173, 0.0, 0.0], [1.8793, 6.233, 0.0]], "lower_crystal": {"fills_the_heights_below_A": 2.791, "vectors_A": [[-3.7587, 0.0, 0.0], [1.8793, -6.233, 0.0], [1.8793, -2.8332, 1.6027]], "atoms_A": [["Co", 5.638, 0.638, 0.387], ["Si", 5.638, 1.771, 2.391], ["Si", 5.638, 4.037, 6.397]]}, "atoms_between_A": [["Si", 7.517, 3.467, 3.192], ["Si", 3.758, 3.466, 3.195], ["Co", 3.761, 1.198, 3.589], ["Co", 7.515, 1.198, 3.589], ["Si", 1.878, 5.167, 3.995], ["Si", 5.639, 5.164, 4.002], ["Si", 1.879, 0.622, 4.771], ["Si", 5.638, 0.63, 4.787], ["Co", 7.523, 4.598, 5.206], ["Co", 3.752, 4.597, 5.206], ["Si", 3.764, 2.327, 5.596], ["Si", 7.511, 2.332, 5.584], ["Si", 5.636, 4.036, 6.404], ["Si", 1.88, 4.045, 6.42], ["Co", 1.874, 1.744, 6.76], ["Co", 5.642, 1.75, 6.793], ["Si", 3.748, 5.718, 7.219], ["Si", 7.529, 5.72, 7.214], ["Si", 7.52, 1.185, 7.973], ["Si", 3.756, 1.193, 7.996], ["Co", 5.644, 5.156, 8.4], ["Co", 1.872, 5.175, 8.499], ["Si", 1.881, 2.868, 8.692], ["Si", 5.643, 2.898, 8.75], ["Si", 7.427, 4.622, 9.682], ["Si", 3.848, 4.641, 9.689], ["Co", 3.741, 2.384, 10.005], ["Co", 7.549, 2.318, 10.019], ["Si", 7.483, 0.047, 10.511], ["Zn", 5.667, 6.103, 10.68], ["Co", 1.872, 4.01, 10.764], ["Si", 1.915, 1.519, 10.941], ["Si", 5.618, 1.69, 10.954], ["Si", 3.607, 3.215, 12.136], ["Si", 7.668, 3.227, 12.143], ["Co", 7.69, 5.598, 12.15], ["Co", 3.594, 5.573, 12.17], ["Si", 5.66, 1.513, 13.201], ["Si", 1.867, 1.457, 13.229], ["Si", 5.651, 6.009, 13.465], ["Si", 1.874, 6.103, 13.676], ["Co", 3.755, 2.129, 14.128], ["Co", 7.531, 2.199, 14.17], ["Si", 3.755, 4.442, 14.405], ["Si", 7.527, 4.48, 14.407], ["Si", 5.627, 2.753, 15.371], ["Si", 1.899, 2.755, 15.394], ["Co", 5.638, 5.028, 15.575], ["Co", 1.887, 5.021, 15.648], ["Si", 3.762, 1.036, 16.148], ["Si", 7.522, 1.044, 16.157], ["Si", 7.508, 5.577, 16.876], ["Si", 3.775, 5.572, 16.88], ["Co", 5.639, 1.61, 17.34], ["Co", 1.887, 1.598, 17.35], ["Si", 5.643, 3.907, 17.667], ["Si", 1.883, 3.894, 17.694], ["Si", 7.521, 2.188, 18.526], ["Si", 3.764, 2.187, 18.527], ["Co", 3.768, 4.453, 18.893], ["Co", 7.516, 4.457, 18.892], ["Si", 5.642, 0.483, 19.331], ["Si", 1.883, 0.478, 19.338], ["Si", 5.642, 5.02, 20.107], ["Si", 1.884, 5.02, 20.103], ["Co", 7.521, 1.053, 20.524], ["Co", 3.764, 1.053, 20.524], ["Si", 3.764, 3.324, 20.914], ["Si", 7.521, 3.325, 20.911]], "upper_crystal": {"fills_the_heights_above_A": 21.317, "vectors_A": [[3.7587, 0.0, 0.0], [-1.8793, 6.233, 0.0], [-1.8793, 2.8332, 1.6027]], "atoms_A": [["Co", 7.522, 5.593, 12.503], ["Si", 7.522, 4.459, 14.506], ["Si", 7.522, 2.193, 18.513]]}}, "run_times": ["r²SCAN relaxation between two leads, in our DFT code (121 atoms): 16 s on one H200.", "r²SCAN relaxation of a bicrystal and its third vector, in our DFT code, 2 runs (90 to 180 atoms): 97 to 113 s each on 32 vCPUs (AMD EPYC, Intel Xeon).", "r²SCAN relaxation of a bicrystal and its third vector, in our DFT code, 2 runs (90 to 180 atoms): 11 to 14 s each on one H200.", "r²SCAN relaxation between two leads, in our DFT code (242 atoms): 1,001 s on 32 vCPUs (Intel Xeon).", "r²SCAN transmission in our DFT code, 2 runs (181 to 362 atoms): 135 to 421 s each on one H100.", "PBEsol transmission in our DFT code (362 atoms): 341 s on one H100.", "LAK transmission in our DFT code, 2 runs (181 to 362 atoms): 137 to 450 s each on one H100.", "r²SCAN transmission in our DFT code (181 atoms): 1,387 s on 32 vCPUs (AMD EPYC).", "PBEsol transmission in our DFT code, 2 runs (181 atoms): 2,497 to 5,811 s each on 32 vCPUs (AMD EPYC, Intel Xeon).", "LAK transmission in our DFT code (181 atoms): 3,809 s on 32 vCPUs (AMD EPYC).", "r²SCAN relaxation between two leads, in our DFT code (121 atoms): 19 s on one H100."]}